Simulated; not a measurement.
{"formula": "Zr2FePdSb2", "space_group": "I-42d", "property": "spin–orbit splittings at the band edges", "method": {"name": "r²SCAN with spin–orbit coupling", "program": "dft", "known_error": "In our tests on 11 semiconductors with no atom heavier than tellurium, r²SCAN's split-off energies were typically 5% under the measured ones (in Carrier and Wei, arXiv:cond-mat/0403409), while its gaps are usually too narrow, and its spin splittings have had only one test against measurement (Sakano et al., arXiv:1205.3005)."}, "notes": ["The bands, and so the gap, were made self-consistent with spin–orbit coupling, with no atom moved.", "Coordinates of k are in the reciprocal axes of the conventional cell."], "caution": "The crystal's structure or ground state is in some doubt; see the notes after the results.", "values": {"r²SCAN_gap_without_the_coupling_eV": 0.86, "r²SCAN_gap_with_the_coupling_eV": 0.86, "valence_top_at": "zone-boundary point k = (0.5, 0.5, 0)", "conduction_bottom_at": "near k = (0, 0, 0.75)", "valence_spin_splitting_meV": 0, "valence_spin_splitting_coefficient_α_eV_Å": "under 0.05", "conduction_spin_splitting_meV": 0}, "structure": {"cell": {"a": 6.241, "c": 12.358}, "sites": [["Zr", "8d", 0.2376, 0.25, 0.125], ["Fe", "4a", 0, 0, 0], ["Pd", "4b", 0, 0, 0.5], ["Sb", "8d", 0.7644, 0.25, 0.125]], "relaxed_in": "r²SCAN", "starting_structure": "a calculated one from the Open Quantum Materials Database"}, "ground_state": {"method": "r²SCAN", "program": "dft", "energy_above_hull_meV_per_atom": 0, "magnetic_order": "none"}, "notes_on_the_results": {"notes": ["Without the coupling, neither edge is a threefold level that lies clear of the other bands, so no split-off energy is given.", "Spins at the valence edge: the band's two branches lie within 1 meV of each other. Near the zone-boundary point k = (0.5, 0.5, 0) they have no splitting that is linear in k, or one with a coefficient under 0.05 eV Å. The fit gives about 0.032, which is too small to be resolved here.", "Spins at the conduction edge: the band's two branches lie within 1 meV of each other. The edge lies 0.127 Å⁻¹ from the zone-boundary point k = (0, 0, 1), where time reversal makes them meet, and 42 meV lower than the band there. That is more than the splitting, so the edge has been moved by something else, and no linear coefficient describes it.", "The remaining notes are on the crystal's structure and ground state.", "Without spin–orbit coupling, a narrow gap in r²SCAN of a compound of Sb, Te, Hg or Tl can be too wide as well as too narrow."]}, "run_times": {"this_property": ["r²SCAN+SOC single point with band energies (12 atoms, 75 k-points, with a search for the band edges over many further k-points): 58 s on 16 vCPUs (AMD EPYC)."]}}